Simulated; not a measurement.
{"formula": "RbCrP2Se6S", "space_group": "C2", "property": "refractive index and optical absorption", "method": {"name": "r²SCAN+rVV10 by independent particles, moved to HSE06's gap, without excitons, local fields, phonons or spin–orbit coupling", "program": "dft", "known_error": "We have no test on magnets, and in our tests on 54 other crystals with direct gaps over 1.2 eV, it missed the refractive index measured below the gap by 3% on average."}, "notes": ["In a magnet one shift for all transitions is crude, and those within an ion's own shell, which colour many such crystals, are missing.", "HSE06 can open a false gap in a magnetic chalcogenide, pnictide or intermetallic compound of V, Cr, Fe, Co or Ni that is really a metal, or make a real gap far too wide: in one of our tests three times the measured one.", "The onsets share the error of HSE06's gap. In our tests on 44 magnetic insulators of 3d metals, HSE06 missed the measured gap, mostly an edge of absorption, by 0.7 eV on average, and was usually too wide.", "The remaining notes are on the crystal's structure and ground state.", "Without a U, the gap in r²SCAN+rVV10 of a compound with moments on an open d shell can be several times too narrow.", "r²SCAN+rVV10 can choose the wrong magnetic order, or give one to a crystal that really has none."], "values": {"refractive_index_at_long_wavelengths": 2.5, "electronic_permittivity": 6.24, "refractive_index_at_589_nm": 2.76, "refractive_index_at_589_nm_by_polarisation": {"perpendicular to the ab plane": 2.6, "along b": 2.8, "along a": 2.88}, "birefringence_at_long_wavelengths": 0.175, "birefringence_at_589_nm": 0.281, "abbe_number": null, "onset_of_direct_absorption_at_1_per_μm_eV": 2.5, "onset_above_band_gap_eV": 0.06, "onset_of_direct_absorption_at_10_per_μm_eV": 2.81, "direct_absorption_at_589_nm_per_μm": 0, "efficiency_of_an_ideal_solar_cell_0.5_μm_thick_by_direct_absorption_percent": 12.2}, "structure": {"cell": {"a": 8.91, "b": 10.176, "c": 6.601, "beta": 98.9}, "sites": [["Rb", "2a", 0, 0, 0], ["Cr", "2b", 0, 0.5597, 0.5], ["P", "4c", 0.1981, 0.2131, 0.5748], ["Se", "4c", 0.1466, 0.3898, 0.7371], ["Se", "4c", 0.1591, 0.5812, 0.2168], ["Se", "4c", 0.1835, 0.73, 0.69], ["S", "2b", 0, 0.0913, 0.5]], "relaxed_in": "r²SCAN+rVV10", "starting_structure": "a calculated one from the Open Quantum Materials Database"}, "ground_state": {"method": "r²SCAN+rVV10", "program": "dft", "energy_above_hull_meV_per_atom": 4, "magnetic_order": "antiferromagnetic"}, "notes_on_the_results": {"notes": ["Every transition is moved up by 0.71 eV, which makes the least direct gap 2.48 eV, as in HSE06. The band gap in HSE06 is 2.44 eV, and without phonons nothing is absorbed between the two.", "The transition across r²SCAN+rVV10's least direct gap is weak: its Kane energy 2|p|²/m is 0.25 eV, as a mean over polarisations. The first transition at that point whose mean Kane energy is 1 eV or more lies 0.98 eV higher.", "Some polarisation reaches 1 per μm at 2.48 eV, and at 2.65 eV all of them do, a spread of 0.17 eV. The first polarisation lies along b and the last at 21° from c, 90° apart.", "Up to 9 eV, the mean ε₂, smoothed by 0.1 eV, has a peak of 7.0 at 4.5 eV.", "The mean index rises by 0.4177 from 656 to 486 nm, for an Abbe number of 4.2, which doesn't count, since the crystal absorbs at or near those wavelengths.", "Sunlight (AM1.5G) offers 6.9 mA/cm² above the band gap of 2.44 eV, of which a film 500 nm thick on a mirror, with no reflection at its front, absorbs 6.2. With only the radiative loss of a perfect absorber with that gap, a film's efficiency would be 12.2%."]}, "run_times": {"this_property": ["HSE06 single point with band energies (22 atoms, 12 k-points, bands at 8 k-points, spin-polarised): 1.8 min on 16 vCPUs (Intel Xeon).", "r²SCAN+rVV10 single point with independent-particle optics (22 atoms, 72 k-points, 36-point k-mesh for the optics, 251 bands, k·p interpolation between the k-points, spin-polarised): 2.2 min on 16 vCPUs (Intel Xeon).", "r²SCAN+rVV10 single point with independent-particle optics (22 atoms, 72 k-points, 1 k-point for the optics, 50 empty bands, spin-polarised): 5.0 min on 16 vCPUs (Intel Xeon).", "Together these used 2.4 vCPU-hours."]}}